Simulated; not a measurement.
{"series": "Ions by the loss of OiPr from AlMeₙ(OiPr), in the gas", "what_changes": "the number of Me ligands, n", "about": "These values are gathered from the members' own records, and the series may have further members that aren't given here. A pair of members is compared in the methods that have both. The methods disagree on it if two put it in opposite orders, each by more than any stated margin, and it's otherwise too close to tell if one is within that margin. Signs are counted likewise. A percentage is null where the mean size is within the margin. Agreement between methods doesn't show that they're right.", "quantities": [{"quantity": "the threshold at 0 K of dissociative attachment, with the electron on what is lost, in eV", "methods_and_checks": ["A threshold is the least energy that an electron has to bring for the parts at rest, with no barrier or resonance calculated, and a negative one means that the step gives out energy. Single points in PySCF, in a triple-zeta basis with diffuse functions (quadruple zeta for CCSD(T)), on ωB97X-D3(BJ) structures, with a shared spin–orbit shift and, unless the value is vertical, zero-point energy. A member may never have been made. Each ion has the lowest form that any start reached. Other isomers weren't searched for, and may lie lower. Thresholds of attachment aren't checked against measurements."], "members": [{"member": "e⁻ + Al(OiPr) → Al + OiPr⁻", "ωB97M-V": 3.42, "PBE0-D3(BJ)": 3.24, "r²SCAN-D4": 3.21, "B2GP-PLYP-D3(BJ)": 3.36, "CCSD(T)": 3.33}, {"member": "e⁻ + AlMe(OiPr) → AlMe + OiPr⁻", "ωB97M-V": 1.54, "PBE0-D3(BJ)": 1.77, "r²SCAN-D4": 1.89, "B2GP-PLYP-D3(BJ)": 1.74, "CCSD(T)": 1.63}, {"member": "e⁻ + AlMe2(OiPr) → AlMe2 + OiPr⁻", "ωB97M-V": 3.41, "PBE0-D3(BJ)": 3.17, "r²SCAN-D4": 3.13, "B2GP-PLYP-D3(BJ)": 3.33, "CCSD(T)": 3.36}], "agreement": {"margin": 0.05, "all methods": {"on_each_member's_sign": {"agree": 3, "disagree": 0}, "on_each_pair's_order": {"agree": 2, "disagree": 0, "too_close_to_tell": 1}}, "PBE0-D3(BJ) against ωB97M-V": {"on_each_member's_sign": {"agree": 3, "disagree": 0}, "on_each_pair's_order": {"agree": 2, "disagree": 0, "too_close_to_tell": 1}, "mean_difference": -0.0633, "mean_absolute_difference_as_percent_of_the_mean_size": 7.8, "mean_absolute_difference_in_changes_between_members_as_percent_of_their_mean_size": 25.0}, "r²SCAN-D4 against ωB97M-V": {"on_each_member's_sign": {"agree": 3, "disagree": 0}, "on_each_pair's_order": {"agree": 2, "disagree": 0, "too_close_to_tell": 1}, "mean_difference": -0.0467, "mean_absolute_difference_as_percent_of_the_mean_size": 10.0, "mean_absolute_difference_in_changes_between_members_as_percent_of_their_mean_size": 33.5}, "B2GP-PLYP-D3(BJ) against ωB97M-V": {"on_each_member's_sign": {"agree": 3, "disagree": 0}, "on_each_pair's_order": {"agree": 2, "disagree": 0, "too_close_to_tell": 1}, "mean_difference": 0.02, "mean_absolute_difference_as_percent_of_the_mean_size": 4.1, "mean_absolute_difference_in_changes_between_members_as_percent_of_their_mean_size": 14.9}, "CCSD(T) against ωB97M-V": {"on_each_member's_sign": {"agree": 3, "disagree": 0}, "on_each_pair's_order": {"agree": 2, "disagree": 0, "too_close_to_tell": 1}, "mean_difference": -0.0167, "mean_absolute_difference_as_percent_of_the_mean_size": 2.7, "mean_absolute_difference_in_changes_between_members_as_percent_of_their_mean_size": 9.6}}}, {"quantity": "the threshold at 0 K of dissociative ionisation, in eV", "methods_and_checks": ["A threshold is the least energy that an electron has to bring for the parts at rest, with no barrier or resonance calculated, and a negative one means that the step gives out energy. Single points in PySCF, in a triple-zeta basis with diffuse functions (quadruple zeta for CCSD(T)), on ωB97X-D3(BJ) structures, with a shared spin–orbit shift and, unless the value is vertical, zero-point energy. A member may never have been made. Each ion has the lowest form that any start reached. Other isomers weren't searched for, and may lie lower. The check that follows covers only the members that are marked as within it. On 16 measured thresholds of dissociative ionisation (of halomethanes, three hydrides and three carbonyls), ωB97M-V is off by a mean of 0.25 eV (2.1%), which passes the limit of 3% that was set beforehand, as do its trends."], "members": [{"member": "e⁻ + Al(OiPr) → Al⁺ + OiPr + 2 e⁻", "ωB97M-V": 10.8, "PBE0-D3(BJ)": 10.96, "r²SCAN-D4": 11.04, "B2GP-PLYP-D3(BJ)": 11.02, "CCSD(T)": 11.13}, {"member": "e⁻ + AlMe(OiPr) → AlMe⁺ + OiPr + 2 e⁻", "ωB97M-V": 11.0, "PBE0-D3(BJ)": 11.04, "r²SCAN-D4": 11.12, "B2GP-PLYP-D3(BJ)": 11.19, "CCSD(T)": 11.31}, {"member": "e⁻ + AlMe2(OiPr) → AlMe2⁺ + OiPr + 2 e⁻", "ωB97M-V": 11.13, "PBE0-D3(BJ)": 11.0, "r²SCAN-D4": 11.06, "B2GP-PLYP-D3(BJ)": 11.21, "CCSD(T)": 11.35}], "agreement": {"margin": 0.05, "all methods": {"on_each_member's_sign": {"agree": 3, "disagree": 0}, "on_each_pair's_order": {"agree": 1, "disagree": 1, "too_close_to_tell": 1}}, "PBE0-D3(BJ) against ωB97M-V": {"on_each_member's_sign": {"agree": 3, "disagree": 0}, "on_each_pair's_order": {"agree": 1, "disagree": 0, "too_close_to_tell": 2}, "mean_difference": 0.0233, "mean_absolute_difference_as_percent_of_the_mean_size": 1.0, "mean_absolute_difference_in_changes_between_members_as_percent_of_their_mean_size": 87.9}, "r²SCAN-D4 against ωB97M-V": {"on_each_member's_sign": {"agree": 3, "disagree": 0}, "on_each_pair's_order": {"agree": 1, "disagree": 1, "too_close_to_tell": 1}, "mean_difference": 0.0967, "mean_absolute_difference_as_percent_of_the_mean_size": 1.3, "mean_absolute_difference_in_changes_between_members_as_percent_of_their_mean_size": 93.9}, "B2GP-PLYP-D3(BJ) against ωB97M-V": {"on_each_member's_sign": {"agree": 3, "disagree": 0}, "on_each_pair's_order": {"agree": 2, "disagree": 0, "too_close_to_tell": 1}, "mean_difference": 0.163, "mean_absolute_difference_as_percent_of_the_mean_size": 1.5, "mean_absolute_difference_in_changes_between_members_as_percent_of_their_mean_size": 42.4}, "CCSD(T) against ωB97M-V": {"on_each_member's_sign": {"agree": 3, "disagree": 0}, "on_each_pair's_order": {"agree": 2, "disagree": 0, "too_close_to_tell": 1}, "mean_difference": 0.287, "mean_absolute_difference_as_percent_of_the_mean_size": 2.6, "mean_absolute_difference_in_changes_between_members_as_percent_of_their_mean_size": 33.3}}}, {"quantity": "the threshold at 0 K of dissociative attachment, with the electron on what remains, in eV", "methods_and_checks": ["A threshold is the least energy that an electron has to bring for the parts at rest, with no barrier or resonance calculated, and a negative one means that the step gives out energy. Single points in PySCF, in a triple-zeta basis with diffuse functions (quadruple zeta for CCSD(T)), on ωB97X-D3(BJ) structures, with a shared spin–orbit shift and, unless the value is vertical, zero-point energy. A member may never have been made. Each ion has the lowest form that any start reached. Other isomers weren't searched for, and may lie lower. Thresholds of attachment aren't checked against measurements."], "members": [{"member": "e⁻ + Al(OiPr) → Al⁻ + OiPr", "ωB97M-V": 4.82, "PBE0-D3(BJ)": 4.37, "r²SCAN-D4": 4.29, "B2GP-PLYP-D3(BJ)": 4.83, "CCSD(T)": 4.73}, {"member": "e⁻ + AlMe2(OiPr) → AlMe2⁻ + OiPr", "ωB97M-V": 4.21, "PBE0-D3(BJ)": 4.02, "r²SCAN-D4": 4.08, "B2GP-PLYP-D3(BJ)": 4.31, "CCSD(T)": 4.2}], "agreement": {"margin": 0.05, "all methods": {"on_each_member's_sign": {"agree": 2, "disagree": 0}, "on_each_pair's_order": {"agree": 1, "disagree": 0}}, "PBE0-D3(BJ) against ωB97M-V": {"on_each_member's_sign": {"agree": 2, "disagree": 0}, "on_each_pair's_order": {"agree": 1, "disagree": 0}, "mean_difference": -0.32, "mean_absolute_difference_as_percent_of_the_mean_size": 7.1, "mean_absolute_difference_in_changes_between_members_as_percent_of_their_mean_size": 42.6}, "r²SCAN-D4 against ωB97M-V": {"on_each_member's_sign": {"agree": 2, "disagree": 0}, "on_each_pair's_order": {"agree": 1, "disagree": 0}, "mean_difference": -0.33, "mean_absolute_difference_as_percent_of_the_mean_size": 7.3, "mean_absolute_difference_in_changes_between_members_as_percent_of_their_mean_size": 65.6}, "B2GP-PLYP-D3(BJ) against ωB97M-V": {"on_each_member's_sign": {"agree": 2, "disagree": 0}, "on_each_pair's_order": {"agree": 1, "disagree": 0}, "mean_difference": 0.055, "mean_absolute_difference_as_percent_of_the_mean_size": 1.2, "mean_absolute_difference_in_changes_between_members_as_percent_of_their_mean_size": 14.8}, "CCSD(T) against ωB97M-V": {"on_each_member's_sign": {"agree": 2, "disagree": 0}, "on_each_pair's_order": {"agree": 1, "disagree": 0}, "mean_difference": -0.05, "mean_absolute_difference_as_percent_of_the_mean_size": 1.1, "mean_absolute_difference_in_changes_between_members_as_percent_of_their_mean_size": 13.1}}}]}